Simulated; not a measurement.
{"material": "amorphous SiO₂/largely crystalline HfO₂ with an oxide layer of 75% P and 25% Ga", "family": "dipole layers between amorphous silica and largely crystalline hafnia", "design": {"dopant": "P", "codopant": "Ga", "share": 25}, "added_cations_1e14_per_cm2": {"Ga": 1.81, "P": 5.44}, "method": "Learned potentials made this structure. NEP89 quenched the two films, and PET-MAD relaxed them, and then, with every mass set to 25 u, melted the middle of the stack at 5000 K, held it at 3200 K for 4.5 ps, cooled it to 1400 K in 9 ps and then to 100 K, and relaxed it. r²SCAN at 500 eV (PAW, Γ point, dipole correction) then relaxed it for up to 12 steps, towards 0.12 eV/Å. Atoms tagged 0 stayed where the potentials put them, and those tagged 2 moved as one body. The undoped stacks' and crystalline oxides' values were calculated beforehand in the DFT code, with the same PAW files. A threshold shift is the vacuum step of a blank, which is the same stack with a layer of HfO₂, less this stack's. In trials with P alone, no chain of bonds joined the silica to the hafnia in 3 of 16 cells. The shift of such a cell is that of two separate faces with the oxide between them, and not of a bonded gate stack.", "check_against_measurements": "This method missed its check: for six elements, differences between mean shifts were 0.32 V off, where 0.25 was allowed and predicting no change gives 0.44. That supports a large change's direction, and not its size. The other quantities are unchecked. No measured shift was compared for Ga. No measured shift was compared for P.", "limits": "There is no silicon channel, gate metal or fixed charge, and the layer was put at the interface by hand. The potentials have no explicit long-range electrostatics. PET-MAD's energies favour large dipoles more than r²SCAN's do, so it probably exaggerates differences between layers. The slab's free faces can set its gap. The melt's height is fixed by an assumed volume for each oxide, which the added thickness mostly repeats.", "note": "This is one small glass. Its step scatters from glass to glass by 0.6 to 1.2 V, depending on the layer, so only the mean of many is a prediction. A state's shares are as the DFT code divides it among the atoms, and another division would give other shares.", "zero_of_the_shifts": "The blank only adds HfO₂ to HfO₂, which should shift nothing, yet its vacuum step lies 0.26 ± 0.05 V from that of the stack with no layer, for an unknown cause. So the zero of these shifts is unsure by about that much, and those from the blank were mostly more negative than the measured ones.", "threshold_shift_of_all_cells_V": {"mean": -0.287, "standard_error": 0.1, "cells": 124, "mean_from_the_stack_with_no_layer": -0.021}, "r2SCAN": {"vacuum_step_hafnia_less_silica_eV": -0.794, "slab_gap_eV": 4.039, "highest_filled_state_shares": {"O": 0.95, "Si": 0.0, "Hf": 0.0, "P": 0.04, "Ga": 0.01}, "lowest_empty_state_shares": {"O": 0.42, "Si": 0.0, "Hf": 0.56, "P": 0.01, "Ga": 0.01}, "threshold_shift_V": -0.26, "largest_force_left_eV_per_angstrom": 0.066, "dopants": {"Ga": {"effective_coordination_number": 4.84, "oxygen_bond_angstrom": 1.906, "share_of_its_oxygens_on_Si": 0.0, "share_of_its_oxygens_on_Hf": 0.4}, "P": {"effective_coordination_number": 3.89, "oxygen_bond_angstrom": 1.537, "share_of_its_oxygens_on_Si": 0.09, "share_of_its_oxygens_on_Hf": 0.57}}, "Si_O_Si_bridges": 47, "oxygens_on_one_Si": 2, "O_O_bonds": 0}, "structure_from_the_learned_potentials": {"cell_angstrom": [10.5, 10.5, 30.0], "elements": "O Si O O O Si Si Si Si O O Si O O Si O O Si O O O Si O O O O O Si Si Si O O O O O Si O Si O Si O O O Si Si O O O Si Si O O Si O Si O O O O O O Si O O Si O O O O O O Si Hf O O Hf O Hf O Hf O O Hf O Hf O O O O O Hf Hf Hf O O Hf O O O Hf O Hf O Hf O O O O Hf Hf Hf Hf O Hf O O O Hf O O O O O Hf O Hf O O O O Hf O O O O Hf O O O O O Hf O O O P O P O O O O P P O O Ga P O O O O Ga O P O O O O O", "tags": "00010110100001111010110111100011010001011100000110011110100001100101011122221121112222111111222122112222111122111222211221212211111221112122221111111111111111111111111111", "positions_angstrom": [[9.705, 2.914, 5.35], [5.353, 4.503, 6.761], [2.316, 9.972, 5.874], [6.228, 3.432, 10.549], [0.91, 6.389, 7.69], [9.282, 6.121, 12.19], [4.852, 0.389, 13.056], [0.956, 6.766, 6.091], [1.627, 7.102, 11.71], [6.154, 0.969, 7.956], [7.594, 1.298, 5.788], [10.492, 2.656, 8.5], [0.578, 3.699, 7.405], [7.216, 8.498, 10.327], [4.878, 2.613, 10.955], [1.508, 7.271, 10.09], [2.081, 10.234, 10.443], [9.18, 1.547, 6.126], [5.666, 10.336, 10.145], [6.654, 5.392, 6.381], [1.21, 3.533, 11.685], [2.002, 9.978, 12.066], [1.204, 1.643, 8.878], [4.11, 5.614, 15.946], [9.399, 7.069, 15.884], [5.292, 1.68, 12.197], [9.317, 4.516, 12.164], [7.882, 5.614, 7.387], [3.874, 9.891, 6.411], [2.011, 6.292, 8.876], [0.19, 6.847, 12.416], [6.322, 6.115, 10.061], [5.508, 2.968, 6.244], [2.552, 5.827, 12.006], [10.183, 0.298, 5.777], [0.75, 9.684, 6.34], [4.953, 0.424, 5.708], [7.593, 7.086, 9.724], [9.308, 1.839, 7.725], [2.439, 4.446, 11.177], [10.016, 0.043, 10.084], [3.797, 3.676, 11.418], [0.666, 5.363, 5.268], [6.073, 1.426, 6.39], [3.725, 6.947, 6.573], [9.153, 5.271, 6.542], [5.13, 4.514, 8.382], [2.211, 4.843, 9.593], [10.134, 3.345, 11.411], [10.303, 4.247, 6.083], [4.221, 5.457, 6.116], [9.909, 3.384, 9.809], [0.953, 0.096, 9.311], [8.111, 10.368, 11.81], [6.314, 4.608, 9.468], [3.804, 10.355, 7.975], [4.341, 3.174, 16.572], [2.442, 7.147, 5.637], [4.506, 8.368, 6.336], [0.769, 9.697, 7.973], [0.193, 8.203, 5.874], [6.718, 9.729, 11.218], [5.753, 9.621, 12.545], [7.91, 7.113, 8.037], [4.909, 0.551, 8.925], [2.261, 8.415, 12.364], [7.689, 4.542, 8.608], [4.261, 1.841, 9.667], [3.37, 6.848, 8.17], [3.238, 0.198, 12.878], [8.787, 6.595, 10.723], [9.647, 0.384, 11.625], [0.844, 6.476, 24.294], [0.836, 2.473, 22.725], [0.844, 4.999, 22.91], [4.342, 1.222, 24.306], [7.704, 9.957, 18.57], [0.257, 7.759, 17.482], [2.594, 5.325, 24.726], [0.927, 2.314, 20.682], [1.998, 1.976, 17.12], [7.106, 3.559, 18.883], [6.092, 3.885, 23.2], [6.094, 0.073, 24.732], [0.84, 1.218, 24.305], [7.84, 10.252, 22.911], [6.237, 1.057, 20.262], [2.564, 3.61, 21.042], [0.807, 9.047, 19.034], [0.966, 6.507, 19.066], [10.098, 5.075, 19.526], [4.322, 2.578, 20.614], [7.842, 6.474, 24.296], [4.339, 7.722, 22.718], [0.842, 10.254, 22.904], [8.422, 3.258, 17.093], [2.591, 2.515, 24.68], [7.837, 2.475, 22.72], [0.931, 0.958, 19.176], [9.617, 10.496, 19.148], [6.095, 7.764, 24.673], [7.841, 1.223, 24.304], [4.343, 10.25, 22.917], [2.592, 3.883, 23.204], [9.691, 3.66, 20.936], [6.183, 5.355, 17.605], [4.45, 8.261, 16.025], [4.026, 1.103, 18.978], [6.092, 9.136, 23.201], [9.591, 9.139, 23.19], [5.798, 9.921, 19.112], [7.907, 8.57, 16.992], [9.476, 1.124, 20.838], [4.343, 6.469, 24.301], [2.586, 7.767, 24.671], [9.584, 2.519, 24.682], [7.838, 7.724, 22.711], [0.644, 7.792, 20.659], [2.389, 8.856, 21.035], [9.593, 5.33, 24.724], [4.341, 4.998, 22.91], [8.797, 1.846, 18.496], [9.592, 7.77, 24.661], [2.481, 10.276, 19.63], [4.339, 2.471, 22.721], [2.591, 9.136, 23.196], [2.632, 1.125, 21.07], [8.247, 4.77, 15.419], [0.937, 3.563, 18.809], [6.288, 8.831, 20.743], [7.834, 7.509, 20.461], [9.593, 0.075, 24.722], [6.092, 5.323, 24.724], [9.484, 8.98, 20.895], [8.884, 7.543, 18.624], [7.775, 2.303, 20.528], [2.588, 0.073, 24.725], [6.719, 5.832, 19.999], [7.842, 5.002, 22.908], [0.844, 7.724, 22.707], [6.089, 2.516, 24.675], [9.59, 3.887, 23.205], [6.122, 3.416, 21.208], [9.782, 9.465, 17.118], [6.191, 8.092, 17.935], [8.3, 6.231, 15.117], [3.026, 3.819, 14.475], [6.437, 0.733, 15.745], [9.563, 6.4, 20.948], [2.068, 8.136, 16.728], [9.078, 4.923, 17.962], [3.767, 9.087, 18.352], [3.479, 4.232, 15.803], [3.366, 8.965, 16.81], [7.251, 2.016, 15.806], [8.414, 6.508, 13.57], [3.819, 1.481, 17.095], [6.118, 4.785, 19.017], [10.391, 3.109, 16.542], [7.037, 7.035, 15.598], [0.443, 10.323, 12.495], [7.301, 9.987, 15.621], [5.394, 6.754, 16.675], [9.59, 1.954, 11.986], [1.217, 3.238, 17.284], [3.108, 10.379, 16.323], [2.086, 4.442, 16.782], [4.717, 4.255, 19.337], [5.36, 0.743, 14.598], [5.604, 0.614, 17.055]]}, "structure_after_r2SCAN": {"cell_angstrom": [10.5, 10.5, 30.0], "elements": "O Si O O O Si Si Si Si O O Si O O Si O O Si O O O Si O O O O O Si Si Si O O O O O Si O Si O Si O O O Si Si O O O Si Si O O Si O Si O O O O O O Si O O Si O O O O O O Si Hf O O Hf O Hf O Hf O O Hf O Hf O O O O O Hf Hf Hf O O Hf O O O Hf O Hf O Hf O O O O Hf Hf Hf Hf O Hf O O O Hf O O O O O Hf O Hf O O O O Hf O O O O Hf O O O O O Hf O O O P O P O O O O P P O O Ga P O O O O Ga O P O O O O O", "tags": "00010110100001111010110111100011010001011100000110011110100001100101011122221121112222111111222122112222111122111222211221212211111221112122221111111111111111111111111111", "positions_angstrom": [[9.705, 2.914, 5.35], [5.353, 4.503, 6.761], [2.316, 9.972, 5.874], [6.277, 3.405, 10.522], [0.91, 6.389, 7.69], [9.251, 6.069, 12.066], [4.7, 0.338, 12.884], [0.956, 6.766, 6.091], [1.522, 7.077, 11.712], [6.154, 0.969, 7.956], [7.594, 1.298, 5.788], [10.492, 2.656, 8.5], [0.578, 3.699, 7.405], [7.298, 8.436, 10.413], [4.896, 2.644, 10.926], [1.48, 7.248, 10.091], [1.986, 10.141, 10.387], [9.18, 1.547, 6.126], [5.66, 10.234, 10.072], [6.654, 5.392, 6.381], [1.317, 3.297, 11.536], [1.885, 9.904, 11.998], [1.204, 1.643, 8.878], [3.717, 5.406, 15.511], [8.997, 6.85, 15.562], [5.256, 1.643, 12.122], [9.544, 4.5, 12.173], [7.882, 5.614, 7.387], [3.874, 9.891, 6.411], [2.011, 6.292, 8.876], [0.039, 6.977, 12.374], [6.296, 6.116, 10.047], [5.508, 2.968, 6.244], [2.329, 5.735, 12.054], [10.183, 0.298, 5.777], [0.75, 9.684, 6.34], [4.953, 0.424, 5.708], [7.59, 7.055, 9.7], [9.308, 1.839, 7.725], [2.435, 4.394, 11.157], [9.932, 0.087, 10.037], [3.896, 3.801, 11.357], [0.666, 5.363, 5.268], [6.073, 1.426, 6.39], [3.725, 6.947, 6.573], [9.153, 5.271, 6.542], [5.13, 4.514, 8.382], [2.217, 4.845, 9.584], [10.213, 3.269, 11.388], [10.303, 4.247, 6.083], [4.221, 5.457, 6.116], [9.892, 3.372, 9.802], [0.886, 0.103, 9.293], [8.023, 10.403, 11.798], [6.317, 4.605, 9.464], [3.804, 10.355, 7.975], [3.957, 2.98, 16.191], [2.442, 7.147, 5.637], [4.506, 8.368, 6.336], [0.769, 9.697, 7.973], [0.193, 8.203, 5.874], [6.681, 9.683, 11.197], [5.641, 9.57, 12.46], [7.91, 7.113, 8.037], [4.909, 0.551, 8.925], [2.215, 8.368, 12.359], [7.689, 4.542, 8.608], [4.268, 1.838, 9.665], [3.37, 6.848, 8.17], [3.106, 0.215, 12.689], [8.812, 6.417, 10.558], [9.568, 0.367, 11.595], [0.392, 6.225, 23.87], [0.384, 2.223, 22.302], [0.392, 4.748, 22.486], [3.89, 0.971, 23.882], [7.276, 9.736, 18.196], [-0.133, 7.564, 17.078], [2.142, 5.075, 24.302], [0.479, 2.071, 20.265], [1.589, 1.761, 16.674], [6.676, 3.344, 18.469], [5.64, 3.635, 22.776], [5.642, -0.177, 24.309], [0.389, 0.968, 23.882], [7.388, 10.002, 22.488], [5.787, 0.838, 19.868], [2.105, 3.388, 20.614], [0.378, 8.836, 18.634], [0.555, 6.303, 18.65], [9.721, 4.851, 19.136], [3.873, 2.369, 20.193], [7.391, 6.224, 23.873], [3.887, 7.472, 22.295], [0.39, 10.003, 22.481], [8.036, 3.086, 16.737], [2.139, 2.265, 24.256], [7.386, 2.225, 22.296], [0.494, 0.746, 18.748], [9.186, 10.265, 18.742], [5.643, 7.514, 24.25], [7.39, 0.973, 23.88], [3.891, 10.0, 22.493], [2.14, 3.633, 22.78], [9.254, 3.426, 20.517], [5.765, 5.142, 17.192], [4.051, 8.052, 15.608], [3.548, 0.931, 18.58], [5.64, 8.886, 22.778], [9.139, 8.889, 22.766], [5.379, 9.691, 18.744], [7.499, 8.34, 16.633], [9.033, 0.888, 20.426], [3.891, 6.219, 23.877], [2.134, 7.517, 24.247], [9.133, 2.269, 24.258], [7.386, 7.474, 22.288], [0.22, 7.573, 20.247], [1.953, 8.637, 20.617], [9.141, 5.08, 24.3], [3.89, 4.748, 22.487], [8.394, 1.647, 18.093], [9.141, 7.52, 24.237], [2.037, 10.065, 19.214], [3.887, 2.221, 22.297], [2.139, 8.886, 22.772], [2.171, 0.89, 20.666], [7.851, 4.576, 15.023], [0.542, 3.352, 18.37], [5.867, 8.594, 20.359], [7.415, 7.27, 20.076], [9.142, -0.175, 24.298], [5.641, 5.073, 24.301], [9.056, 8.747, 20.5], [8.48, 7.365, 18.252], [7.332, 2.08, 20.116], [2.136, -0.177, 24.301], [6.28, 5.613, 19.587], [7.39, 4.752, 22.485], [0.393, 7.474, 22.284], [5.637, 2.266, 24.251], [9.138, 3.637, 22.781], [5.678, 3.197, 20.778], [9.366, 9.252, 16.725], [5.764, 7.868, 17.544], [7.913, 6.04, 14.766], [2.684, 3.56, 14.07], [6.104, 0.582, 15.527], [9.144, 6.165, 20.537], [1.658, 7.99, 16.295], [8.665, 4.766, 17.602], [3.352, 8.898, 17.932], [3.099, 4.016, 15.397], [2.978, 8.78, 16.384], [6.918, 1.856, 15.492], [8.13, 6.379, 13.248], [3.423, 1.294, 16.708], [5.685, 4.569, 18.605], [9.99, 2.953, 16.119], [6.635, 6.834, 15.197], [0.333, 10.222, 12.435], [6.93, 9.83, 15.331], [4.979, 6.55, 16.276], [9.58, 1.928, 11.984], [0.822, 3.031, 16.849], [2.78, 10.199, 15.89], [1.701, 4.231, 16.343], [4.283, 4.042, 18.913], [4.983, 0.65, 14.454], [5.274, 0.483, 16.829]]}, "run_times": ["melt and quench of 2 cells with the learned potential PET-MAD, 64 runs (170 atoms): 2,056 to 5,456 s each on 4 vCPUs (AMD EPYC, Intel Xeon).", "r²SCAN relaxation, 127 runs (170 atoms): 117 to 1,226 s each on 16 vCPUs (AMD EPYC, Intel Xeon).", "HSE06 single point, 4 runs (170 atoms): 515 to 1,251 s each on 16 vCPUs (AMD EPYC, Intel Xeon)."]}